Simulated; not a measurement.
{"formula": "RbCaMn2I8", "space_group": "P-3", "property": "relaxed structure and formation energy", "method": {"name": "r²SCAN+U+rVV10 (U = 1.7 eV on Mn)", "program": "dft", "known_error": "On oxides and halides with a U in our tests, it missed measured formation enthalpies by 0.03 eV per atom and volumes by 2% on average. Its competing phases and elements may have used any of our builds. Put on one zero, their energies agreed within 0.13 meV per atom in nine of ten, but about one magnetic run in fifty ended in another state."}, "notes": ["A learned potential took the relaxation's first steps, and DFT finished it. No distortion of lower symmetry was looked for, except any that an order of spins or orbitals brings, so the crystal may be unstable against one.", "The values with spin–orbit coupling rest on a further run, with no atom moved and the spins started along c. All the others leave it out.", "The hull is built from a list of measured and predicted phases of these elements, in the same method. Most of those were relaxed by a learned potential and then loosely by DFT, which in a few left the potential's cell as it was.", "The energies of the metals with a U, and of O₂, F₂ and Cl₂, each have a shift that is fitted to measured formation enthalpies.", "The states at the Fermi level are averaged over about 0.1 eV.", "A label such as I1 counts that element's sites, in the structure's order.", "The formation energy is relative to bcc Rb, fcc Ca, Mn's fitted energy and solid I₂.", "Our list of phases has no other structure of this formula, so none was compared.", "r²SCAN+U+rVV10 can choose the wrong magnetic order, or give one to a crystal that really has none."], "caution": "Some of these results are doubtful; see the notes after them.", "structure": {"cell": {"a": 7.359, "c": 10.533}, "sites": [["Rb", "1a", 0, 0, 0], ["Ca", "1b", 0, 0, 0.5], ["Mn", "2d", "1/3", "2/3", 0.2498], ["I", "2d", "1/3", "2/3", -0.0032], ["I", "6g", 0.0231, 0.345, 0.678]], "relaxed_in": "r²SCAN+U+rVV10 (U = 1.7 eV on Mn)", "before_relaxation": {"source": "a calculated one from the Alexandria database", "space_group": "P-3", "cell": {"a": 7.542, "c": 10.742}, "sites": [["Rb", "1a", 0, 0, 0], ["Ca", "1b", 0, 0, 0.5], ["Mn", "2d", "1/3", "2/3", 0.2509], ["I", "2d", "1/3", "2/3", 0.008], ["I", "6g", 0.0057, 0.3351, 0.6778]]}}, "values": {"formation_energy_eV_per_atom": -1.073, "energy_above_hull_meV_per_atom": 112, "band_gap_eV": 0.0, "states_at_fermi_level_per_eV_per_atom": 0.62, "unenhanced_sommerfeld_coefficient_mJ_per_K2_per_mol_of_atoms": 1.47, "density_g_per_cm3": 4.2, "volume_Å3_per_atom": 41.17, "magnetic_order": "ferromagnetic", "kind_of_order_is_decided_in_this_method": true, "net_moment_μB_per_formula_unit": 9.0, "formation_energy_with_spin_orbit_eV_per_atom": -1.067, "band_gap_with_spin_orbit_eV": 0.0, "states_at_fermi_level_with_spin_orbit_per_eV_per_atom": 0.58, "dimensions_of_bonding": 3, "is_polar": false, "nearest_neighbours_Å": {"Mn–I": 2.66, "Ca–I": 3.09, "Rb–I": 4.19}, "neighbours": {"Rb": "12 I (6 at 4.19 and 6 at 4.25 Å) [RbI₁₂ cuboctahedron]", "Ca": "6 I at 3.09 Å [CaI₆ octahedron]", "Mn": "4 I (1 at 2.66 and 3 at 2.69 Å) [MnI₄ tetrahedron]", "I1": "1 Mn at 2.66 Å and 3 Rb at 4.25 Å", "I2": "1 Mn at 2.69 Å, 1 Ca at 3.09 Å and 1 Rb at 4.19 Å"}, "lowest_mixture_of_other_formulas": [{"formula": "MnI2", "space_group": "P-3m1", "share_of_atoms": 0.5, "formation_energy_eV_per_atom": -0.848, "structure_is_from": "the Materials Project"}, {"formula": "RbCaI3", "space_group": "Pnma", "share_of_atoms": 0.208, "formation_energy_eV_per_atom": -1.82, "structure_is_from": "the Materials Project"}, {"formula": "RbI3", "space_group": "Pnma", "share_of_atoms": 0.167, "formation_energy_eV_per_atom": -0.905, "structure_is_from": "the Materials Project"}, {"formula": "CaI2", "space_group": "P-3m1", "share_of_atoms": 0.125, "formation_energy_eV_per_atom": -1.849, "structure_is_from": "the Materials Project"}], "energy_above_that_mixture_meV_per_atom": 112}, "notes_on_the_results": {"notes": ["Through its 6 I, Ca shares corners with 6 Mn. Through its 4 I, Mn shares corners with 3 Ca. That count leaves out Rb.", "Occupations of the d shells' natural orbitals, out of 1 for each spin, with U = 1.7 eV on Mn: Mn, majority 1.00 × 2, 0.99, 0.98 × 2 and minority 0.09, 0.08 × 2, 0.04 × 2.", "The electrons with a U may settle in several states, and this is the lowest that a search found in this cell.", "Its Fermi level lies about 0.2 eV below a gap of about 3.2 eV, with 1 hole between them for every 12 atoms.", "The crystal comes out as a metal with its U, which suits insulators: a U favours moments, and an order of charges or orbitals that would open a gap can be missed."]}, "run_times": {"relaxation_and_ground_state": ["The learned potential PET-OMat, first guess at the structure, which DFT may not use (12 atoms): 11 s on 4 vCPUs (AMD EPYC).", "r²SCAN+U+rVV10 single point, 5 runs (12 atoms, spin-polarised): from 16 s (12 k-points, light settings) to 36 s (18 k-points) on 4 vCPUs (Intel Xeon), summing to 2.1 min.", "r²SCAN+U+rVV10 single point, 11 runs (spin-polarised, light settings): from 8 s (12 atoms, 48 k-points) to 50 s (24 atoms, 32 k-points) on 16 vCPUs (Intel Xeon), summing to 3.7 min.", "r²SCAN+U+rVV10 search for the lowest filling of the orbitals, 2 runs (12 atoms, 9 k-points, spin-polarised, light settings): 37 to 45 s each on 4 vCPUs (Intel Xeon).", "r²SCAN+U+rVV10 relaxation, 3 runs (spin-polarised): from 34 s (12 atoms, 81 k-points, 6 steps) to 3.3 min (24 atoms, 96 k-points, 5 steps) on 16 vCPUs (Intel Xeon), summing to 4.6 min.", "r²SCAN+U+rVV10 single point with band energies, 3 runs (12 atoms, 192 k-points, spin-polarised): from 46 s (bands at 30 k-points) to 88 s (bands at 104 k-points) on 16 vCPUs (Intel Xeon), summing to 3.1 min.", "r²SCAN+U+rVV10 single point with density of states (12 atoms, 48 k-points, 384-point k-mesh for the density of states, spin-polarised): 36 s on 16 vCPUs (Intel Xeon).", "r²SCAN+U+rVV10+SOC single point with density of states (12 atoms, 48 k-points, 384-point k-mesh for the density of states): 97 s on 16 vCPUs (Intel Xeon).", "Together these used 3.9 vCPU-hours."]}}